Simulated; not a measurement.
{"formula": "Co6Al5Si", "space_group": "Cmmm", "property": "phonon-limited electrical resistivity", "method": {"name": "An attempt at harmonic phonons and their coupling to each spin's electrons by linear response in PBEsol, without spin–orbit coupling, and then at the Boltzmann equation with the spins held as they came out, whose result our own script scales to the converged plasma energies", "program": "dft"}, "notes": ["Magnons and disorder of the spins are left out. They add to the resistivity and mix the two spins' currents, the more so the nearer the ordering temperature is, which isn't calculated here.", "These numbers are for spins that are held in order, which can itself make directions differ. If the real crystal orders only below 300 K, or not at all, then at 300 K its current isn't polarised, and any disordered moments may scatter more than the phonons do.", "It's in PBEsol since we don't run r²SCAN's linear response on magnets.", "The remaining notes are on the crystal's structure and ground state.", "r²SCAN can give a metal moments that are too large, or that the real one lacks, and can choose the wrong order."], "caution": "Some of these results are doubtful; see the notes after them.", "values": {"resistivity_300K_microohm_cm": null}, "structure": {"cell": {"a": 4.016, "b": 12.056, "c": 5.549}, "sites": [["Co", "4k", 0, 0, 0.2591], ["Co", "8n", 0, 0.3372, 0.2541], ["Al", "2b", 0.5, 0, 0], ["Al", "4i", 0, 0.1672, 0], ["Al", "4j", 0, 0.169, 0.5], ["Si", "2c", 0.5, 0, 0.5]], "relaxed_in": "r²SCAN", "starting_structure": "a calculated one from the Alexandria database"}, "ground_state": {"method": "r²SCAN", "program": "dft", "energy_above_hull_meV_per_atom": 0, "magnetic_order": "antiferromagnetic"}, "notes_on_the_results": {"notes": ["No value is given. PBEsol loses or turns 72% of its moments, so the response would be of another state than the ground state's. Either state may be the real one.", "Its moments change by 100% with the smearing and k-points of the linear response, so they are too fragile for it. The run's numbers follow all the same. They may be far off.", "The DFT code relaxed the crystal again in PBEsol, starting from the ground state's magnetic order, where its volume is 1.1% smaller. The moments within its atoms' spheres are 72% below the ground state's. Linear response gave its harmonic phonons and their coupling to each spin's electrons, on a mesh that stands for a supercell 11 Å wide.", "With the spins held as they came out, the Boltzmann equation gives a perfect crystal 11.4 μΩ cm from phonons at 300 K, as the inverse of its mean conductivity. It is 11.1 along a, 10.4 along b and 13.0 along c. The mean free path, weighted by the current, comes out at 21.7 nm, far over the 6.80 that λ_tr and the carriers' speeds give, so it isn't among the values. A few carriers with next to nowhere to scatter to probably swamp its mean, and may make the resistivity too low.", "Carriers, in PBEsol: those of each spin have a plasma energy of 2.75 eV and 0.46 states per eV per atom, with λ = 0.18 and λ_tr = 0.18. λ_tr counts each collision by how much it turns the current.", "The two spins conduct alike along every direction, so the current isn't polarised.", "By Drude's formula, the resistivity is scaled from the plasma energies on the Fermi surface's mesh to the converged ones. On half as many points along each axis of that mesh, it differs by up to 4%. For a spin that carries much of the current, the density of states on the mesh for the Fermi surface is 10% below the converged one, so λ is probably about as much too low. The phonons' own mesh wasn't refined. At q = (0, 1, 0), q = (0, 1, 0.5), q = (0.5, 0.5, 0) and q = (0.5, 0.5, 0.5) in the reciprocal axes of the cell that is given, where a distortion would double the primitive cell, the phonons are merely interpolated, so an instability there could be missed."], "on_the_method": {"known_error": "It leaves out magnons and disorder of the spins, and in our tests it gave 0.24 to 0.79 times the measured resistivities of seven magnets that are ordered at 300 K, and Fe's current a polarisation of 21%, against 77% measured in a film (arXiv:2412.20531). Those runs had passed the checks that this one failed."}}, "run_times": {"this_property": ["PBEsol single point (12 atoms, 72 k-points, spin-polarised): 23 s on 4 vCPUs (AMD EPYC).", "PBEsol single point (12 atoms, 648 k-points, spin-polarised): 19 s on 16 vCPUs (Intel Xeon).", "PBEsol relaxation (12 atoms, 270 k-points, spin-polarised, 6 steps): 32 s on 16 vCPUs (Intel Xeon).", "PBEsol DFPT electron–phonon coupling with its ground state and Boltzmann resistivity (12 atoms, 270 k-points, 10-point q-mesh, 5,120-point fine k- and q-mesh, spin-polarised): 1.7 h on 60 vCPUs (Intel Xeon).", "Together these used 104 vCPU-hours."]}}